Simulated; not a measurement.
{"formula": "LiAu2Zn2", "space_group": "C2/m", "property": "relaxed structure and formation energy", "method": {"name": "r²SCAN", "program": "our DFT code", "known_error": "On alloys and other crystals with few anions or none in our tests, it missed measured formation enthalpies by 0.05 eV per atom and volumes by 1.5% on average. Its competing phases and elements may have used any of our builds. Put on one zero, their energies agreed within 0.13 meV per atom in nine of ten, but about one magnetic run in fifty ended in another state."}, "notes": ["A learned potential took the relaxation's first steps, and DFT finished it. No distortion of lower symmetry was looked for, except any that an order of spins or orbitals brings, so the crystal may be unstable against one.", "The values with spin–orbit coupling rest on a further run, with no atom moved. All the others leave it out. In our tests on six compounds, our DFT code and VASP differed by 0.01 eV per atom on average in the coupling's effect on the formation energy.", "The hull is built from a list of measured and predicted phases of these elements, in the same method. Most of those were relaxed by a learned potential and then loosely by DFT, which in a few left the potential's cell as it was.", "In our tests the cohesive energies of 22 transition metals missed by 0.4 eV per atom on average, and a compound carries its elements' errors in proportion.", "The states at the Fermi level are averaged over about 0.1 eV.", "The formation energy is relative to bcc Li, fcc Au and hcp Zn.", "Our list of phases has no other structure of this formula, so none was compared."], "values": {"formation_energy_eV_per_atom": -0.371, "energy_above_hull_meV_per_atom": 4, "cohesive_energy_eV_per_atom": 2.64, "band_gap_eV": 0.0, "states_at_fermi_level_per_eV_per_atom": 0.25, "unenhanced_sommerfeld_coefficient_mJ_per_K2_per_mol_of_atoms": 0.58, "density_g_per_cm3": 11.69, "volume_Å3_per_atom": 15.11, "magnetic_order": "none", "formation_energy_with_spin_orbit_eV_per_atom": -0.382, "band_gap_with_spin_orbit_eV": 0.0, "states_at_fermi_level_with_spin_orbit_per_eV_per_atom": 0.25, "dimensions_of_bonding": 3, "is_polar": false, "nearest_neighbours_Å": {"Au–Zn": 2.65, "Li–Au": 2.68}, "neighbours": {"Li": "6 Au (4 at 2.68 and 2 at 2.94 Å) and 6 Zn (4 at 2.76 and 2 at 2.84 Å) [cuboctahedron]", "Au": "6 Zn at 2.65 to 2.85 Å, 3 Li (2 at 2.68 and 1 at 2.94 Å) and 3 Au (2 at 2.90 and 1 at 2.92 Å) [cuboctahedron]", "Zn": "6 Au at 2.65 to 2.85 Å, 3 Zn (1 at 2.66 and 2 at 2.90 Å) and 3 Li (2 at 2.76 and 1 at 2.84 Å) [cuboctahedron]"}, "shortest_distances_of_other_pairs_Å": {"Li–Li": 3.92}, "lowest_mixture_of_other_formulas": [{"formula": "LiAu2Zn3", "space_group": "P-3m1", "share_of_atoms": 0.6, "formation_energy_eV_per_atom": -0.338, "structure_is_by_analogy": true}, {"formula": "LiAu2Zn", "space_group": "Fm-3m", "share_of_atoms": 0.4, "formation_energy_eV_per_atom": -0.43, "structure_is_from": "the Materials Project"}], "energy_above_that_mixture_meV_per_atom": 4}, "structure": {"cell": {"a": 8.743, "b": 3.922, "c": 6.136, "beta": 134.09}, "sites": [["Li", "2a", 0, 0, 0], ["Au", "4i", 0.2196, 0, 0.6407], ["Zn", "4i", 0.4111, 0, 0.2155]], "relaxed_in": "r²SCAN", "before_relaxation": {"source": "a calculated one from the Alexandria database", "space_group": "C2/m", "cell": {"a": 8.764, "b": 3.996, "c": 6.184, "beta": 133.54}, "sites": [["Li", "2a", 0, 0, 0], ["Au", "4i", 0.2199, 0, 0.64], ["Zn", "4i", 0.4086, 0, 0.2128]]}}, "notes_on_the_results": {"notes": ["The relaxed crystal is itself among the listed phases, one from Alexandria.", "No lower state came from starting with parallel spins."]}, "run_times": {"relaxation_and_ground_state": ["The learned potential PET-MAD, first guess at the structure, which DFT may not use (5 atoms): 10 s on 4 vCPUs (AMD EPYC).", "Our DFT code, r²SCAN single point, 5 runs (5 atoms): from 6 s (384 k-points, light settings) to 25 s (1,215 k-points) on 4 vCPUs (Intel Xeon), summing to 63 s.", "Our DFT code, r²SCAN relaxation, 2 runs (5 atoms): 13 s (500 k-points, 8 steps) and 36 s (1,215 k-points, 5 steps) on 16 vCPUs (Intel Xeon).", "Our DFT code, r²SCAN single point with band energies (5 atoms, 640 k-points, bands at 807 k-points): 10 s on 16 vCPUs (Intel Xeon).", "Our DFT code, r²SCAN single point with density of states (5 atoms, 288 k-points, 2,304-point k-mesh for the density of states): 6 s on 16 vCPUs (Intel Xeon).", "Our DFT code, r²SCAN+SOC single point with density of states (5 atoms, 288 k-points, 2,304-point k-mesh for the density of states): 22 s on 16 vCPUs (Intel Xeon).", "Together these used 28 vCPU-minutes."]}}